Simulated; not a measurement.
{"formula": "Y5Mg24", "space_group": "I-43m", "property": "a calculation that gave no result", "of": {"calculation": "magnetocrystalline anisotropy", "settings": {"functional": "r2SCAN", "self-consistent": false}}, "method": {"name": "magnetocrystalline anisotropy, for the crystal as relaxed in r²SCAN", "program": "dft"}, "caution": "The crystal's structure or ground state is in some doubt; see the notes after the results.", "structure": {"cell": {"a": 11.255}, "sites": [["Y", "2a", 0, 0, 0], ["Y", "8c", 0.1876, 0.1876, 0.1876], ["Mg", "24g", 0.09, 0.09, 0.7189], ["Mg", "24g", 0.1438, 0.1438, 0.4683]], "relaxed_in": "r²SCAN", "starting_structure": "a calculated one from the Materials Project"}, "ground_state": {"method": "r²SCAN", "program": "dft", "energy_above_hull_meV_per_atom": 10, "magnetic_order": "ferromagnetic", "kind_of_order_is_decided_in_this_method": false}, "notes_on_the_results": {"notes": ["No orbital moments are given, since the spins' response to spin–orbit coupling could not be solved. By its cubic symmetry the crystal has no anisotropy of second order.", "The remaining notes are on the crystal's structure and ground state.", "The magnetic order is undecided, since the lowest states are too close to rank with confidence. DFT often gives a metal weak moments that the real one lacks, so this one's may not be real."]}, "run_times": {"this_calculation": ["r²SCAN single point with force-theorem magnetic anisotropy, stopped by an error, 2 runs (29 atoms, 4×4×4 k-mesh, spin-polarised): 2.8 to 5.3 min each on 16 vCPUs (AMD EPYC)."]}}